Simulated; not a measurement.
{"formula": "Na2BeSiO4", "space_group": "P2_1/c", "property": "point defect", "of": {"defect": "Na vacancy", "site": ["Na", "4e", 0.2642, 0.6837, 0.1397]}, "method": {"name": "DD-RSH-CAM supercell at one k-point, with the atoms held where r²SCAN left them after a search in PBEsol, and corrected for its size", "program": "VASP 6.6.1, with our DFT code for the band gap and the permittivities, and pydefect 0.10.1 for the correction"}, "notes": ["In our tests on nine oxides of Zn, Cd or main-group metals, DD-RSH-CAM's gap was always wider than the measured one, by 0.7 eV on average. So this gap may be too wide, and levels may lie nearer one edge or both than is given.", "The remaining notes are on the crystal's structure and ground state.", "The gap in r²SCAN is typically 20 to 30% too narrow, by our tests."], "caution": "Some of these results are doubtful; see the notes after them.", "structure": {"cell": {"a": 7.023, "b": 4.938, "c": 9.896, "beta": 90.03}, "sites": [["Na", "4e", 0.0015, 0.2097, 0.1102], ["Na", "4e", 0.2642, 0.6837, 0.1397], ["Be", "4e", 0.499, 0.6582, 0.412], ["Si", "4e", 0.278, 0.156, 0.3419], ["O", "4e", 0.0605, 0.2354, 0.3756], ["O", "4e", 0.3143, 0.6635, 0.8787], ["O", "4e", 0.3174, 0.207, 0.1807], ["O", "4e", 0.4385, 0.168, 0.9254]], "relaxed_in": "r²SCAN", "starting_structure": "a calculated one from the Materials Project"}, "values": {"host_band_gap_eV": 9.28, "stable_charges": [0, -1], "further_charges_may_be_stable": true, "transition_levels": [{"charges": "0/-1", "above_valence_band_eV": 2.76, "below_conduction_band_eV": 6.52}]}, "ground_state": {"method": "r²SCAN", "program": "our DFT code", "energy_above_hull_meV_per_atom": 0, "magnetic_order": "none"}, "notes_on_the_results": {"notes": ["Charges from +1 to −1 were calculated, in a supercell of 128 atoms whose images lie 12.1 Å apart. There, at one mean-value k-point, away from Γ, VASP relaxed seven defect structures with PBEsol, and then, with r²SCAN, the best at each charge that the defect held. A relaxation stops, often at its first step in the second functional, once it is predicted to gain under 4 meV more in the first or 8 meV in the second, and that gain is counted. One that runs out of steps may have up to 50 meV left. The size correction (after Kumagai and Oba) uses a static permittivity of 4.8 to 7.7 by axis. Of two sites it is on the one that is lowest at a charge of −1, by 0.13 eV in PBEsol. Its other charges were started only there, and on another site its levels may differ.", "VASP then ran DD-RSH-CAM on three of the defect's structures and on the perfect cell, with the atoms held. Those are the states that were stable in r²SCAN or might become so, and the hybrid hasn't tested any other charge. The valence-band top is the perfect cell's highest level, moved by r²SCAN's step from its k-point to the true top, and the gap of 9.3 eV is DD-RSH-CAM's by our DFT code. DD-RSH-CAM's share of exact exchange falls from 100% at short range to 40% at long range, which is the inverse of the crystal's electronic permittivity, and is half way between at 0.3 Å.", "As the Fermi level rises through the gap, the defect's charge goes from 0 to −1. (0/−1) lies 2.76 eV above the valence-band top and 6.52 eV below the conduction-band bottom. No positive state was found to be stable in the gap (but no starting structure put a second hole into the first one's distortion).", "Counting from the valence-band top, the study from r²SCAN's energies, in HSE06's gap of 6.5 eV, has (0/−1) at 1.84 eV. That puts (0/−1) 4.69 eV below HSE06's conduction-band bottom. That study's energy at a charge of 0 isn't plain r²SCAN's, whose self-interaction tends to spread a carrier. The trapped hole's energy is taken from its orbital, as calculated in the same structure without that carrier.", "At a charge of −1, its 6 nearest O (at first 2.30 to 2.64 Å away) move about 0.1 Å outwards. At a charge of 0, with one unpaired electron and 88% of the atoms' spin on one O, its 6 nearest O (at first 2.30 to 2.64 Å away) move about 0.1 Å outwards.", "At a charge of 0, DD-RSH-CAM leaves a force of 1.1 eV/Å, net of any in the perfect cell, on an atom, so that state might gain up to some tenths of an eV by relaxing. With self-interaction taken out, the study in r²SCAN traps a hole 1.84 eV from the valence-band top, at a charge of 0. Methods can differ by half an eV or more on such a carrier, even on one structure."], "on_the_method": {"known_error": "This sort of defect wasn't checked systematically, but donors' levels deeper than 0.1 eV were 0.4 eV from measured ones on average, and anion vacancies' 0.2 eV."}}, "run_times": {"this_property": ["Our DFT code, r²SCAN DFPT permittivity and Born charges with their ground state (32 atoms, 32 k-points, further k-points of its own for the field's response): 25 s on 4 vCPUs (AMD EPYC 9R45).", "Our DFT code, RPA@r²SCAN dielectric matrix at one q-point with its ground state (32 atoms, 2 k-points, 1,432 empty bands, 150 eV screening cutoff): 49 s on 16 vCPUs (AMD EPYC).", "Our DFT code, DD-RSH-CAM single point (32 atoms, 18 k-points): 34 s on 16 vCPUs (AMD EPYC 9R45).", "Our DFT code, DD-RSH-CAM's screened stand-in single point with band energies (32 atoms, 18 k-points, bands at 1 k-point): 1.7 min on 16 vCPUs (Intel Xeon).", "Our DFT code, r²SCAN single point (32 atoms, 32 k-points): 15 s on 4 vCPUs (Intel Xeon 6975P-C).", "Our DFT code, HSE06 single point with band energies (32 atoms, 18 k-points, bands at 1 k-point): 2.2 min on 16 vCPUs (Intel Xeon).", "Our DFT code, r²SCAN single point with band energies (32 atoms, 72 k-points, bands at 4 k-points): 41 s on 4 vCPUs (Intel Xeon Platinum 8488C).", "Our DFT code, r²SCAN DFPT Γ-point phonons, permittivity and Born charges with their ground state (32 atoms, 32 k-points, further k-points of its own for the field's response): 40 s on 16 vCPUs (AMD EPYC).", "pydefect, finite-size charge corrections, 16 runs: 2 to 3 s each on 4 vCPUs (AMD EPYC), summing to 35 s.", "Its runs, timed or not, include those on the perfect crystal, and the semilocal search for the defect's structures."]}}